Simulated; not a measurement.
{"step": "Si3H8* → SiH3SiH2SiH2* + H*", "covered_by": "Si*, 12 in the cell, or 8.8 a nm²", "face": "C54-TiSi₂(111)", "about": "Part of a network of reactions for the thermal atomic layer deposition of TiSi2 on itself. The slab was cut from the crystal at rev-vdW-DF2's lattice (a = 4.805, b = 8.267, c = 8.541 Å), and is 6.9 Å thick, with its lowest 42% of atoms held and Si outermost. In rev-vdW-DF2 it had the lowest surface energy of 26 endings of 9 low-index faces that aren't polar, each in its smallest cell, at chemical potentials midway between those of the film's equilibria with its two neighbouring solids. In rev-vdW-DF2's tests of this slab with Cl, CO and an adatom, a finer k-mesh than the energies' moved an energy of adsorption by up to 0.01 eV (1.1%), a wider cell (where the site was the same) by 0.006 eV (0.5%), and more held layers by 0.04 eV (3.5%), where the percentages are of those energies' mean size. The film is taken to be this form of the crystal, though it may grow in another, or be amorphous.", "method": "Plane-wave PAW DFT in our DFT code. rev-vdW-DF2 made the structures and vibrations, from starts that learned potentials proposed, and r²SCAN+rVV10, optB88-vdW and RPBE are single points on those structures. optB88-vdW is close kin to rev-vdW-DF2, so their agreement shows little. RPBE has no dispersion, so it binds large fragments too weakly, to the slab and to each other. A star marks what is adsorbed. Energies are electronic, with no zero-point energy unless they say so. PET-MAD ran with D3 dispersion. The slab is Ti24Si48, with its lowest 30 atoms held, in a cell of 1.36 nm² by 27.5 Å, with a dipole correction. Its k-mesh is 2×2 shifted for structures and 3×3 for energies, which are extrapolated from a Gaussian smearing of 0.2 eV. Each energy had a search for lower electronic states. rev-vdW-DF2's also tested for a magnet, and the other methods have spin only where it found one. In a bond or a structure the slab's atoms are marked (s) and the layer's (l), and z is from the slab's highest atom under the layer alone. Atoms count as bonded within 1.22 times the sum of their covalent radii plus 0.1 Å, and hollows of different stacking aren't told apart. Wavenumbers are with the slab held still, so by the reduced mass the stretch of a bond to one of its atoms is too low, by up to about half where that atom is much the lighter. The layer is held still too, so the stretch of a heavy atom's bond to one of its light atoms can be several times too low. The layer serves as the surface. Its atoms stay near their places in the lowest arrangement found in which all touch the slab, and none of the slab's moves by over about 1.8 Å. Each energy is taken against that layer alone. Whatever the equation names is added to the whole layer. Whether such a layer would form, or last at a process's temperature, isn't tested here. Each reactant and product is at its lowest found, in a cell of its own with the whole layer. But Si3H8* was sought by landing the free molecule, so a lower form may lie behind a barrier. A path may pass through such a form, and the values still count from the given one.", "the_layer_alone_in_rev-vdW-DF2": {"copies_by_their_bonds": {"Si to 4 Si and 2 Ti": 6, "Si to 2 Si and 1 Ti": 6}, "contacts_of_bonding_length_between_copies": {"Si–Si": 12}, "it_rebuilds_the_face": "It moves atoms of the slab by up to about 1.2 Å."}, "search": "The learned potential PET-MAD began 18 scans and 40 guesses with the bonds half made, and refined the lowest. DFT tried 3 of its lowest paths, and a lower one may exist. Moves between sites are taken to be faster than the step.", "known_errors": ["Against 15 barriers of small molecules on Ru, Rh, Ir and NiAl, derived from measurements (three are those of functionals that match molecular beams, one of them RPBE), the mean absolute error was 0.41 eV (46% of the mean size) in rev-vdW-DF2, 0.50 (55%) in r²SCAN+rVV10, 0.35 (39%) in optB88-vdW and 0.16 (18%) in RPBE. On average rev-vdW-DF2 put the 7 from the gas 0.56 eV (77%) too low, the 5 splittings on the surface 0.29 eV (31%) too low and the 3 recombinations 0.28 eV (22%) too high. In rev-vdW-DF2, 29 differences between them of over 0.2 eV (0.87 on average) were 58% off, and 86% had the right sign. So rev-vdW-DF2 missed our pass mark (0.2 eV and 25%, with differences under 50% off and 85% right in sign). RPBE met it. Trends between faces are barely tested. No measured case had a halogen, a precursor or a large ligand, or was on Mo or a silicide.", "That check is of clean faces. Among spectators only two values were checked, water's binding among O on Ru and CO's barrier to burning among O on Rh (with 0.44 of a layer, against the measured 0.5), and the mean absolute error was 0.18 eV (20% of the mean size) in rev-vdW-DF2, 0.33 (37%) in r²SCAN+rVV10, 0.18 (21%) in optB88-vdW and 0.27 (30%) in RPBE. These are too few for a pass.", "A lower arrangement may exist. A fragment that is no step's reactant has seldom had such a start.", "Of 161 random states and tops on covered faces, a search twice as long from another seed found one lower by over 0.1 eV for 29 (18%), by 1.12 eV at most, and only a higher one for 25. It found one for 1 of the 2 that had none.", "In 14 random cases with no spin in the narrower cells, VASP's r²SCAN+rVV10 gave the saddles' heights over their two ends within 0.008 eV of this program's on average (1.0% of their mean size), and 0.04 eV at worst."], "outcome": "The top is a saddle that was converged on DFT's forces, with a negative curvature along its mode. DFT relaxations from its two sides gave the structures before and after it. Those could stop at 0.05 eV/Å, so either may be a shelf and no true minimum.", "top_above_the_reactants_eV": {"covered": {"rev-vdW-DF2": 0.82, "r²SCAN+rVV10": 0.83, "optB88-vdW": 0.9, "RPBE": 0.94, "range": "0.12 eV, 14% of their mean size (0.08 eV without RPBE)"}, "clean": {"rev-vdW-DF2": 0.17, "r²SCAN+rVV10": 0.17, "optB88-vdW": 0.28, "RPBE": 0.12}}, "top_above_the_free_molecule_eV": {"covered": {"rev-vdW-DF2": 0.31, "r²SCAN+rVV10": 0.35, "optB88-vdW": 0.28, "RPBE": 1.28, "range": "1.00 eV, 180% of their mean size (0.07 eV without RPBE)", "signs": "agree"}, "clean": {"rev-vdW-DF2": -0.63, "r²SCAN+rVV10": -0.65, "optB88-vdW": -0.43, "RPBE": 0.55}}, "top_above_the_products_eV": {"covered": {"rev-vdW-DF2": 1.43, "r²SCAN+rVV10": 1.62, "optB88-vdW": 1.43, "RPBE": 1.53, "range": "0.19 eV, 13% of their mean size (0.19 eV without RPBE)"}, "clean": {"rev-vdW-DF2": 0.59, "r²SCAN+rVV10": 0.64, "optB88-vdW": 0.62, "RPBE": 0.45}}, "reaction_energy_eV": {"covered": {"rev-vdW-DF2": -0.61, "r²SCAN+rVV10": -0.8, "optB88-vdW": -0.53, "RPBE": -0.59, "range": "0.27 eV, 43% of their mean size (0.27 eV without RPBE)", "signs": "agree"}, "clean": {"rev-vdW-DF2": -0.41, "r²SCAN+rVV10": -0.47, "optB88-vdW": -0.34, "RPBE": -0.32}}, "rise_of_the_top_from_the_clean_face_eV": {"rev-vdW-DF2": 0.94, "r²SCAN+rVV10": 1.01, "optB88-vdW": 0.71, "RPBE": 0.73, "range": "0.30 eV, 35% of their mean size (0.30 eV without RPBE)", "signs": "agree"}, "rates": {"about": "By transition-state theory, at kT/h over the highest in free energy of the top and the two sides, with no tunnelling, diffusion or count of equivalent paths. Where two fragments meet, a constant is per site, and is to be multiplied by both coverages. The adsorbate's atoms vibrate harmonically on a rigid slab, with imaginary modes and those under 50 cm⁻¹ raised to that, which understates the entropy of what is loosely bound. They leave out the layer's own vibrations and the entropy of its arrangements.", "°C": [200, 300, 400], "forward": {"rev-vdW-DF2_zero_point_change_to_the_top_eV": -0.09, "rev-vdW-DF2_prefactor_over_the_top_at_300_°C_per_s": "5.6e+11", "log10_rate_constant_per_s": {"rev-vdW-DF2": [4.0, 5.3, 6.3], "r²SCAN+rVV10": [3.9, 5.3, 6.3], "optB88-vdW": [3.1, 4.6, 5.7], "RPBE": [2.7, 4.3, 5.4], "range": [1.3, 1.0, 0.9], "range_without_RPBE": [0.9, 0.7, 0.6]}}, "backward": {"rev-vdW-DF2_zero_point_change_to_the_top_eV": -0.08, "rev-vdW-DF2_prefactor_over_the_top_at_300_°C_per_s": "4.2e+12", "log10_rate_constant_per_s": {"rev-vdW-DF2": [-1.7, 0.8, 2.6], "r²SCAN+rVV10": [-3.8, -0.9, 1.1], "optB88-vdW": [-1.8, 0.7, 2.5], "RPBE": [-2.8, -0.1, 1.8], "range": [2.1, 1.7, 1.5], "range_without_RPBE": [2.1, 1.7, 1.5]}}, "from_the_gas": {"about": "Of an ideal gas that is trapped at every collision, and then either leaves or takes this step, on 15 sites a nm².", "collisions_per_site_and_s_at_10_Pa": [8400.0, 7600.0, 7000.0], "log10_chance_per_collision": {"rev-vdW-DF2": [-7.7, -7.1, -6.6], "r²SCAN+rVV10": [-8.2, -7.5, -7.0], "optB88-vdW": [-7.4, -6.8, -6.4], "RPBE": [-18.0, -15.6, -13.9], "range": [10.6, 8.8, 7.5], "range_without_RPBE": [0.8, 0.7, 0.6]}}}, "in_rev-vdW-DF2": {"apart": {"Si3H8*": "no bond to the slab", "H*": "H to 1 Si", "SiH3SiH2SiH2*": "Si to 1 Si"}, "along_the_path": {"before": {"eV_against_the_top_on_the_structures_mesh": -0.77, "parting_Si8–H10_Å": 1.5, "bonded": "no bond to the slab"}, "top": {"eV_against_the_top_on_the_structures_mesh": 0.0, "parting_Si8–H10_Å": 1.75, "bonded": "Si to 1 Si; H to 1 Si"}, "after": {"eV_against_the_top_on_the_structures_mesh": -0.86, "parting_Si8–H10_Å": 4.12, "bonded": "Si to 1 Si; H to 1 Si"}}, "at_the_top": {"bonds_to_the_slab_Å": {"Si8–Si(l)": [2.66], "H10–Si(s)": [1.8]}, "own_bonds_Å": {"Si1–H2": 1.5, "Si1–H3": 1.5, "Si1–H4": 1.5, "Si1–Si5": 2.35, "Si5–H6": 1.5, "Si5–H7": 1.5, "Si5–Si8": 2.37, "Si8–H9": 1.51, "Si8–H10": 1.75, "Si8–H11": 1.5}, "bader_charge_e": -0.23, "bader_charges_e": {"Si1": 1.93, "Si5": 1.26, "Si8": 1.55}, "work_function_eV": {"the_layer_alone": 5.03, "with_it": 4.95}, "wavenumbers_cm-1": "350i 41 51 67 79 110 140 163 268 325 370 392 436 455 526 565 605 644 679 816 835 864 884 901 909 1069 2042 2098 2114 2120 2126 2144 2151", "structure_Å": "Si1 0.00 0.00 3.97; H2 0.13 0.58 2.60; H3 0.86 -1.22 4.05; H4 0.50 1.01 4.96; Si5 -2.22 -0.60 4.43; H6 -3.14 0.56 4.18; H7 -2.32 -0.98 5.88; Si8 -2.90 -2.44 3.10; H9 -1.92 -3.51 3.53; H10 -3.02 -3.33 1.60; H11 -4.29 -2.80 3.54; Si(l) -3.07 -0.74 1.06; Si(s) -3.70 -4.30 0.25"}}, "notes": ["Si3H8* is bound differently on the clean face (Si to 1 Si and 1 Ti; H to 1 Si and 1 Ti; H to 1 Ti), so the two faces' values are of unlike states.", "Si3H8* is taken as it lands from the gas, with no full bond from its Si to the slab. A form with one may be much lower, and may be the one in which it lands on another face.", "In RPBE the reactant lies above the free molecule at this structure, so barriers and rates from that state mean little there."], "doubts": ["Some of these results are doubtful; see the notes after them."], "notes_on_the_results": {"doubts": ["In rev-vdW-DF2 2 of 5 starts of Si3H8* on the clean face didn't stay as they were. The lowest of those became SiH3SiHSiH3* + H*, 0.03 eV above the given state, which may be short-lived.", "On PET-MAD 20 of 112 starts of Si3H8* on the clean face broke up, so it may split as it lands. Its state is only the lowest that stayed whole."]}, "run_times": ["a search for a fragment's layers with the learned potential PET-MAD (102 atoms): 2,171 s on 16 vCPUs (AMD EPYC).", "anneals by molecular dynamics, and relaxations with a learned potential, and not DFT (84 atoms): 143 s on one shared H100.", "relaxations with a learned potential, and not DFT (84 atoms): 1 s on one shared H100.", "rev-vdW-DF2 relaxation of a slab in our DFT code, 3 runs (84 atoms): 62 to 85 s each on 16 vCPUs (AMD EPYC, Intel Xeon).", "rev-vdW-DF2 single point on a slab in our DFT code, with a search for lower electronic states, 4 runs (84 to 95 atoms): 19 to 696 s each on 16 vCPUs (AMD EPYC, Intel Xeon).", "a search for a fragment's poses with the learned potential PET-MAD (95 atoms): 674 s on 16 vCPUs (AMD EPYC).", "a search for a step's saddles with the learned potential PET-MAD (95 atoms): 1,513 s on 16 vCPUs (Intel Xeon).", "rev-vdW-DF2 search for a saddle and its ends in our DFT code, with the learned potential PET-MAD choosing the steps (95 atoms): 921 s on 16 vCPUs (Intel Xeon).", "r²SCAN+rVV10 single point on a slab in our DFT code, with a search for lower electronic states, 2 runs (84 to 95 atoms): 252 to 678 s each on 16 vCPUs (Intel Xeon).", "optB88-vdW single point on a slab in our DFT code, with a search for lower electronic states, 2 runs (84 to 95 atoms): 48 to 90 s each on 16 vCPUs (AMD EPYC, Intel Xeon).", "RPBE single point on a slab in our DFT code, with a search for lower electronic states, 2 runs (84 to 95 atoms): 36 to 47 s each on 16 vCPUs (AMD EPYC, Intel Xeon).", "rev-vdW-DF2 force constants of an adsorbate by finite differences in our DFT code, 2 runs (95 atoms): 902 to 1,111 s each on 16 vCPUs (Intel Xeon)."]}